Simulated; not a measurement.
{"material": "amorphous Sb₂₂Se₇₈", "family": "infrared chalcogenide glasses", "design": {"base": "Se", "second": "Sb", "second_percent": 22, "third": null, "third_percent": 0, "fourth": null, "fourth_percent": 0}, "nominal_atomic_percent": {"Sb": 22.0, "Se": 78.0}, "method": "One cell of this glass. A learned potential (a NEP) made a melt of about 100 atoms at 1400 K. The DFT code then cooled it on r²SCAN+rVV10's own forces, from 1200 to 300 K at 14 K/ps under 0.3 GPa, at Γ, with large-core PAW datasets, a cutoff of 300 eV, a smearing of 0.15 eV, steps of 10 fs and a loose convergence of the electrons. It then relaxed the atoms and the volume at 0 K, with its usual datasets. One cell's values scatter about the glass's. The load was chosen to bring six trial glasses near their measured densities when a learned potential cooled them. So fast a quench leaves more disorder than a real glass has, and the composition may really crystallise or unmix. The DFT code calculated the cells in r²SCAN+rVV10 at Γ, without spin. A cell counts as relaxed if no force is over 0.15 eV/Å. A learned potential proposes how the ions follow a strain or a field, and directions in which it slides are pinned. That can leave one cell's modulus a fifth too high. The moduli are Voigt's averages, an upper bound. Neighbours are counted within 0.4 Å of the sum of their covalent radii but not across four-membered rings, and their means are over the atoms. The mean bond length averages each kind of bond's median. The formation energy is from the elements' crystals, in the same build and at the same cutoff but on their own k-meshes, with no correction. The electrons' responses are plain r²SCAN's. ε∞ and the Born charges are by perturbation theory, on a shifted 2×2×2 mesh. The spectrum is the DFT code's, of independent electrons on a 2×2×2 mesh, with the empty bands raised by HSE06's shift. Tauc's line is fitted where α is 100,000 to 400,000 per cm. The index is at 1550 nm, from that spectrum alone. The index leaves out the defects' absorption, below the Tauc gap or under 0.25 eV in r²SCAN. From that cut up to the foot of the range of Tauc's fit, or to 0.2 eV above the cut if that is higher, ε₂ is capped by a curve of Tauc's form, (1 − cut/E)², which is scaled to meet the spectrum there, so that ε₂ falls to zero with no step. That shape is a choice. The cut, and the share of ε₂ that the cap keeps, are the whole glass's. A nearly gapless cell's index can be a fifth from the others'.", "check_against_measurements": "None of these values has been checked against measurements.", "atoms_in_the_cell": {"Sb": 22, "Se": 78}, "density_g_per_cm3": 4.645, "youngs_modulus_gpa": null, "mean_coordination": 2.24, "mean_bond_length_angstrom": 2.509, "formation_energy_ev_per_atom": -0.046, "static_dielectric_constant": 12.587, "refractive_index": 2.833, "tauc_gap_ev": null, "bulk_modulus_gpa": null, "shear_modulus_gpa": null, "electronic_dielectric_constant": 8.177, "hse06_gap_between_levels_at_gamma_ev": 1.739, "failures": [], "structure_relaxed_by_dft": {"cubic_cell_side_angstrom": 14.674, "positions_angstrom": {"Sb": [[13.222, 5.676, 3.857], [12.158, 0.76, 12.938], [14.004, 0.68, 3.057], [1.916, 11.221, 6.794], [2.072, 5.5, 10.379], [5.048, 8.268, 14.142], [1.927, 8.411, 3.952], [8.558, 4.969, 4.316], [7.801, 10.716, 12.16], [9.02, 12.115, 1.254], [2.785, 5.379, 6.718], [6.395, 3.057, 9.217], [4.048, 11.134, 2.047], [4.029, 11.536, 11.303], [7.717, 10.757, 7.616], [2.493, 0.249, 0.145], [12.41, 12.572, 7.255], [3.072, 0.599, 9.686], [11.156, 1.954, 4.757], [5.824, 7.686, 6.593], [1.494, 7.311, 13.306], [13.198, 9.187, 1.711]], "Se": [[13.442, 12.21, 4.871], [9.173, 9.02, 6.291], [5.527, 1.382, 13.853], [5.129, 12.818, 8.041], [8.939, 1.219, 3.626], [13.936, 3.948, 6.928], [11.563, 1.557, 8.811], [14.604, 4.121, 12.397], [11.105, 7.379, 4.001], [3.994, 3.047, 6.634], [7.282, 2.701, 4.397], [1.129, 2.233, 4.108], [7.022, 6.573, 11.032], [12.166, 8.781, 7.518], [8.536, 5.172, 12.33], [0.939, 1.052, 11.152], [0.502, 11.504, 8.991], [0.534, 3.815, 0.219], [11.035, 13.225, 12.2], [4.829, 5.161, 1.666], [12.592, 5.302, 12.332], [14.071, 6.754, 1.639], [4.117, 1.636, 2.675], [2.839, 9.61, 13.742], [11.356, 3.91, 10.914], [5.791, 13.231, 10.313], [0.568, 13.69, 4.599], [9.677, 10.045, 10.53], [11.74, 6.665, 8.364], [13.809, 2.027, 8.296], [13.633, 9.122, 13.767], [8.173, 1.244, 9.92], [14.247, 11.39, 13.329], [10.793, 0.093, 7.117], [12.737, 8.598, 5.206], [3.443, 7.052, 1.219], [11.253, 13.439, 1.492], [14.654, 14.669, 0.671], [6.124, 1.891, 1.454], [13.875, 5.66, 8.544], [9.466, 11.93, 9.12], [11.931, 3.702, 2.522], [7.339, 8.844, 4.788], [1.769, 13.946, 12.447], [12.985, 12.092, 11.515], [4.276, 2.64, 10.69], [9.837, 4.657, 2.027], [6.948, 5.946, 1.118], [8.231, 7.202, 9.133], [1.231, 8.763, 6.489], [7.094, 4.383, 13.901], [5.778, 12.982, 2.745], [4.544, 6.141, 4.97], [14.465, 13.674, 8.356], [0.829, 7.751, 10.817], [6.902, 0.915, 7.897], [7.494, 5.813, 7.333], [6.153, 9.802, 1.311], [7.768, 12.695, 5.898], [4.667, 14.48, 4.131], [1.066, 4.262, 2.929], [3.925, 10.002, 4.385], [9.889, 12.5, 4.927], [5.72, 9.515, 11.169], [2.549, 2.851, 14.293], [6.508, 13.983, 13.356], [8.658, 8.74, 13.625], [4.874, 12.315, 13.676], [10.235, 10.245, 14.54], [3.525, 5.817, 12.475], [10.763, 0.828, 0.478], [10.208, 2.395, 12.333], [10.335, 4.027, 5.966], [4.135, 10.618, 8.033], [9.84, 10.786, 3.313], [3.946, 6.418, 8.768], [2.332, 1.542, 7.316], [0.71, 10.298, 2.609]]}}, "notes_on_the_results": {"why_null": "Values of tauc_gap_ev that aren't known to be sound are left out. Values of youngs_modulus_gpa, bulk_modulus_gpa and shear_modulus_gpa that aren't known to be sound are left out."}, "run_times": ["melt and quench on a learned NEP in LAMMPS, and an anneal on PET-MAD-S 1.6, of which only 4 hot melts are used here, 6 runs (100 atoms): 1,025 to 1,076 s each on 4 vCPUs (AMD EPYC).", "r²SCAN+rVV10 dynamics in the DFT code, for one of a quench's four stages, 16 runs (100 atoms): 2,268 to 7,072 s each on 16 vCPUs (AMD EPYC, Intel Xeon).", "r²SCAN+rVV10 relaxation, 4 runs (100 atoms): 102 to 358 s each on 8 vCPUs (AMD EPYC, Intel Xeon).", "r²SCAN+rVV10 elastic constants in the DFT code, with the ions' moves proposed by the learned potential PET-MAD-S 1.6, 3 runs (100 atoms): 266 to 663 s each on 16 vCPUs (Intel Xeon).", "r²SCAN optical spectrum and HSE06 levels in the DFT code, 4 runs (100 atoms): 212 to 410 s each on 16 vCPUs (Intel Xeon).", "elastic constants in the DFT code, with no result: 149 s on 16 vCPUs (Intel Xeon).", "r²SCAN response to a field in the DFT code, 4 runs (100 atoms): 511 to 3,299 s each on 16 vCPUs (AMD EPYC, Intel Xeon).", "r²SCAN+rVV10 force constants in the DFT code, along moves proposed by the learned potential PET-MAD-S 1.6, 3 runs (100 atoms): 140 to 275 s each on 16 vCPUs (AMD EPYC, Intel Xeon).", "r²SCAN+rVV10 force constants in the DFT code, with no result: 135 s on 16 vCPUs (Intel Xeon)."]}